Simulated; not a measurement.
{"fragment": "Rh(EtCp)(cod)", "formula": "RhC15H21", "covered_by": "(EtCp)*, 2 in the cell, or 1.1 a nm²", "abbreviations": {"EtCp": "ethylcyclopentadienyl, C7H9", "cod": "1,5-cyclooctadiene, C8H12"}, "face": "Rh(211)", "about": "Part of a network of reactions for the thermal atomic layer deposition of Rh on itself. The slab was cut from the crystal at rev-vdW-DF2's lattice (a = 3.811 Å), and is 8.4 Å thick, with its lowest 50% of atoms held. It has (111) terraces three atoms wide, between (100) steps. In rev-vdW-DF2's tests of this slab with Cl, CO and an adatom, a finer k-mesh than the energies' moved an energy of adsorption by up to 0.02 eV (1.3%), a wider cell (where the site was the same) by 0.006 eV (0.4%), and more held layers by 0.03 eV (1.7%), where the percentages are of those energies' mean size. The clean slab has no moment in rev-vdW-DF2, but r²SCAN+rVV10 has a magnetic state that is 2 meV an atom lower, which isn't used.", "method": "Plane-wave PAW DFT in our DFT code. rev-vdW-DF2 made the structures and vibrations, from starts that learned potentials proposed, and r²SCAN+rVV10, optB88-vdW and RPBE are single points on those structures. optB88-vdW is close kin to rev-vdW-DF2, so their agreement shows little. RPBE has no dispersion, so it binds large fragments too weakly, to the slab and to each other. A star marks what is adsorbed. Energies are electronic, with no zero-point energy unless they say so. PET-MAD ran with D3 dispersion. The slab is Rh120, with its lowest 60 atoms held, in a cell of 1.78 nm² by 27.5 Å, with a dipole correction. Its k-mesh is 2×2 shifted for structures and 2×2 shifted for energies, which are extrapolated from a Gaussian smearing of 0.2 eV. Each energy had a search for lower electronic states. rev-vdW-DF2's also tested for a magnet, and the other methods have spin only where it found one. In a bond or a structure the slab's atoms are marked (s) and the layer's (l), and z is from the slab's highest atom under the layer alone. Atoms count as bonded within 1.22 times the sum of their covalent radii plus 0.1 Å, and hollows of different stacking aren't told apart. Wavenumbers are with the slab held still, so by the reduced mass the stretch of a bond to one of its atoms is too low, by up to about half where that atom is much the lighter. The layer is held still too, so the stretch of a heavy atom's bond to one of its light atoms can be several times too low. The layer's copies are spectators, and whatever the equation names is added to them. Every structure has that same count, which stay whole on the slab but are arranged anew, and its energy is taken against the layer alone, as its own search arranged it, which needn't be the lowest way. What is added can squeeze the spectators into the rest of a small cell, which can cost more than on a wide face at this coverage. Only a metal atom that is added, bare or in a complex, may bond to spectators, and not if one of its ligands is their like. Any other bond to one counts as another species, and so as another step. Whether such a layer would form, or last at a process's temperature, isn't tested here.", "the_layer_alone_in_rev-vdW-DF2": {"copies_by_their_bonds": {"C to 1 Rh (×5)": 2}}, "known_errors": ["Against 9 binding energies of H, O and small molecules on Ru, Rh and Ir, derived from measurements, the mean absolute error was 0.33 eV (29% of the mean size) in rev-vdW-DF2, 0.49 (43%) in r²SCAN+rVV10, 0.33 (29%) in optB88-vdW and 0.29 (25%) in RPBE. In rev-vdW-DF2, all of them were too strong. RPBE's error is mostly that of NH₃ and two alkanes, which it binds too weakly or not at all. In rev-vdW-DF2, 7 differences between them of over 0.2 eV (0.61 on average) were 25% off, and 100% had the right sign. So rev-vdW-DF2 missed our pass mark (0.2 eV and 25%, with differences under 50% off and 85% right in sign). Trends between faces are barely tested. No measured case had a halogen, a precursor or a large ligand, or was on Mo or a compound.", "In all 26 whole reactions that were checked against tabulated enthalpies (of metal halides, carbonyls and RuO₄), all four methods put the way from the gaseous precursor to the film too far uphill, by a mean 1.6 to 1.9 eV a molecule (47% to 57% of the mean size). Their spread doesn't show this error, and how it's shared among the steps is unknown.", "That check is of clean faces. Among spectators only two values were checked, water's binding among O on Ru and CO's barrier to burning among O on Rh (with 0.44 of a layer, against the measured 0.5), and the mean absolute error was 0.18 eV (20% of the mean size) in rev-vdW-DF2, 0.33 (37%) in r²SCAN+rVV10, 0.18 (21%) in optB88-vdW and 0.27 (30%) in RPBE. These are too few for a pass.", "A lower arrangement may exist. A fragment that is no step's reactant has seldom had such a start.", "Of 161 random states and tops on covered faces, a search twice as long from another seed found one lower by over 0.1 eV for 29 (18%), by 1.12 eV at most, and only a higher one for 25. It found one for 1 of the 2 that had none.", "In 14 random cases with no spin in the narrower cells, VASP's r²SCAN+rVV10 gave the saddles' heights over their two ends within 0.008 eV of this program's on average (1.0% of their mean size), and 0.04 eV at worst."], "search": "The learned potential PET-MAD relaxed 56 starts, and then 32 changes to the lowest. The starts brought the free molecule down onto the layer or into a hole in it, or took its poses from the clean face, so a lower form may lie behind a barrier. One more had DFT's state on the clean face, held while the spectators settled. Another learned potential relaxed the lowest again. DFT relaxed 5 of the proposed structures.", "reaction": "Rh(EtCp)(cod)(g) → Rh(EtCp)(cod)*", "its_energy_eV": {"covered": {"rev-vdW-DF2": -2.64, "r²SCAN+rVV10": -3.12, "optB88-vdW": -2.81, "RPBE": 0.48, "range": "3.60 eV, 159% of their mean size (0.48 eV without RPBE)", "signs": "differ, but only by RPBE's"}, "clean": {"rev-vdW-DF2": -3.24, "r²SCAN+rVV10": -3.89, "optB88-vdW": -3.16, "RPBE": 0.31}}, "rise_from_the_clean_face_eV": {"rev-vdW-DF2": 0.61, "r²SCAN+rVV10": 0.77, "optB88-vdW": 0.36, "RPBE": 0.18, "range": "0.59 eV, 123% of their mean size (0.41 eV without RPBE)", "signs": "agree"}, "entrance": "PET-MAD pressed the molecule through the layer onto the slab and lifted it off in several ways, and DFT relaxed only the highest point of the lowest one or two, with the height of its centre held and springs that keep its bonds from stretching far, which can raise it. A point whose layer then moved by over 0.8 Å is passed over, so the easiest way in may be lower. It lay 5.3 Å from the slab, and at -0.18 eV against the free molecule in rev-vdW-DF2. So no clear barrier over the gas was seen, but the potential may hide one further in. The layer moved by up to 0.4 Å in that relaxation, so a point further in may lie higher.", "in_rev-vdW-DF2": {"bonded": "Rh to 3 Rh; C to 1 Rh (×4)", "bonded_on_the_clean_face": "Rh to 5 Rh; C to 1 Rh (×5)", "bonds_to_the_slab_Å": {"Rh1–Rh(s)": [2.65, 2.71, 2.8], "C9–Rh(s)": [2.25], "C10–Rh(s)": [2.21], "C12–Rh(s)": [2.15], "C14–Rh(s)": [2.4]}, "own_bonds_Å": {"C2–C6": 1.54, "C6–C9": 1.51, "C9–C10": 1.44, "C10–C12": 1.48, "C12–C14": 1.44, "Rh1–C16": 2.15, "C9–C16": 1.47, "C14–C16": 1.45, "Rh1–C18": 2.17, "Rh1–C20": 2.17, "C18–C20": 1.41, "C20–C22": 1.51, "C22–C25": 1.54, "Rh1–C28": 2.19, "C25–C28": 1.52, "Rh1–C30": 2.19, "C28–C30": 1.41, "C30–C32": 1.51, "C18–C35": 1.51, "C32–C35": 1.53}, "bader_charge_e": 0.01, "bader_charges_e": {"Rh1": 0.36, "C2": 0.03, "C6": 0.06, "C9": -0.07, "C10": -0.12, "C12": -0.1, "C14": -0.11, "C16": -0.07, "C18": -0.09, "C20": -0.07, "C22": 0.05, "C25": 0.05, "C28": -0.08, "C30": -0.08, "C32": 0.03, "C35": 0.04}, "work_function_eV": {"the_layer_alone": 4.28, "with_it": 3.71}, "wavenumbers_cm-1": "48 63 69 76 82 90 105 107 115 151 162 195 206 209 216 254 266 285 311 328 337 360 365 414 452 464 483 544 572 593 640 668 673 748 759 764 767 769 790 803 812 821 833 845 861 871 893 929 939 940 948 962 968 981 996 1018 1027 1033 1048 1075 1127 1147 1154 1160 1182 1186 1197 1217 1234 1262 1273 1277 1286 1288 1307 1310 1333 1337 1343 1350 1365 1388 1391 1414 1429 1438 1449 1449 1451 1460 2665 2699 2854 2875 2890 2896 2933 2936 2943 2946 2948 2949 2966 2981 3000 3005 3011 3021 3034 3079 3118", "to_the_nearest_spectators_Å": ["H15–H(l) 2.19", "H5–H(l) 2.51"], "structure_Å": "Rh1 0.00 0.00 1.82; C2 3.27 3.34 3.89; H3 3.26 4.36 4.28; H4 3.07 2.65 4.73; H5 4.28 3.12 3.51; C6 2.22 3.17 2.77; H7 2.43 3.89 1.96; H8 1.22 3.40 3.17; C9 2.24 1.77 2.20; C10 3.23 1.32 1.26; H11 4.07 1.96 0.94; C12 3.37 -0.15 1.38; H13 4.33 -0.65 1.21; C14 2.42 -0.57 2.37; H15 2.48 -1.52 2.90; C16 1.75 0.59 2.92; H17 1.47 0.65 3.97; C18 -1.95 0.92 2.11; H19 -2.16 1.56 1.23; C20 -1.05 1.44 3.06; H21 -0.62 2.43 2.83; C22 -1.05 1.05 4.52; H23 -0.15 1.48 5.00; H24 -1.91 1.52 5.03; C25 -1.07 -0.48 4.72; H26 -0.55 -0.73 5.66; H27 -2.10 -0.83 4.85; C28 -0.41 -1.25 3.58; H29 0.53 -1.75 3.83; C30 -1.14 -1.75 2.48; H31 -0.74 -2.62 1.94; C32 -2.62 -1.53 2.32; H33 -2.89 -1.88 1.29; H34 -3.18 -2.18 3.02; C35 -3.04 -0.06 2.46; H36 -3.91 0.12 1.77; H37 -3.43 0.15 3.47; Rh(s) -0.55 -0.21 -0.76; Rh(s) 1.36 1.61 0.13; Rh(s) 1.92 -1.05 0.08; H(l) 1.36 -3.35 2.45; H(l) 5.91 4.40 2.10"}, "doubts": ["Some of these results are doubtful; see the notes after them."], "notes_on_the_results": {"doubts": ["Rh(EtCp)(cod)* has a ring that lies on the surface, and holds its Rh by only one carbon, so it's well on the way to splitting.", "Rh(EtCp)(cod)* on the clean face has a ring that lies on the slab, and holds its Rh by only one carbon, so it's well on the way to splitting.", "In rev-vdW-DF2 1 of 5 starts of Rh(EtCp)(cod)* on the clean face didn't stay as they were. The lowest of those became Rh(cod)* + (EtCp)*, 1.08 eV below the given state, which may be short-lived."]}, "run_times": ["a search for a fragment's layers with the learned potential PET-MAD (280 atoms): 9,642 s on 16 vCPUs (AMD EPYC).", "anneals by molecular dynamics, and relaxations with a learned potential, and not DFT (152 atoms): 129 s on one shared H100.", "relaxations with a learned potential, and not DFT, 2 runs (152 to 189 atoms): 2 to 4 s each on one shared H100.", "rev-vdW-DF2 relaxation of a slab in our DFT code, 9 runs (152 to 189 atoms): 391 to 1,359 s each on 16 vCPUs (AMD EPYC).", "rev-vdW-DF2 single point on a slab in our DFT code, with a search for lower electronic states, 7 runs (152 to 189 atoms): 90 to 1,898 s each on 16 vCPUs (AMD EPYC, Intel Xeon).", "a search for a fragment's poses with the learned potential PET-MAD (157 atoms): 3,440 s on 16 vCPUs (AMD EPYC).", "a search for a fragment's poses among spectators with the learned potential PET-MAD (189 atoms): 3,659 s on 16 vCPUs (Intel Xeon).", "a search for spectators' places around a held fragment with the learned potential PET-MAD (189 atoms): 365 s on 16 vCPUs (AMD EPYC).", "r²SCAN+rVV10 single point on a slab in our DFT code, with a search for lower electronic states, 4 runs (152 to 189 atoms): 342 to 915 s each on 16 vCPUs (AMD EPYC, Intel Xeon).", "optB88-vdW single point on a slab in our DFT code, with a search for lower electronic states, 4 runs (152 to 189 atoms): 121 to 489 s each on 16 vCPUs (AMD EPYC, Intel Xeon).", "RPBE single point on a slab in our DFT code, with a search for lower electronic states, 4 runs (152 to 189 atoms): 104 to 180 s each on 16 vCPUs (AMD EPYC).", "rev-vdW-DF2 force constants of an adsorbate by finite differences in our DFT code, 7 runs (189 atoms): 2,237 to 5,304 s each on 16 vCPUs (AMD EPYC, Intel Xeon).", "rev-vdW-DF2 relaxation with a molecule's height held in our DFT code, with the learned potential PET-MAD choosing the steps, 2 runs (189 atoms): 543 to 711 s each on 16 vCPUs (AMD EPYC)."]}